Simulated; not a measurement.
{"formula": "CaAuGaAl2", "space_group": "I4mm", "property": "electric field gradients and quadrupole couplings", "method": {"name": "r²SCAN", "program": "dft", "known_error": "These runs use's own PAW data, which differ from the ground state's."}, "notes": ["The gradients are for atoms at rest. Vzz is the tensor's principal value of largest size. A coupling is the size of eQVzz/h, for the isotope's tabulated quadrupole moment Q (Stone, IAEA, INDC(NDS)-0833, 2021).", "Spin–orbit coupling is left out, which can move the gradients at and beside Au. In our tests it moved some heavy elements' by next to nothing, and Bi's in Bi₂Se₃ by over half."], "caution": "Some of these results are doubtful; see the notes after them.", "structure": {"cell": {"a": 4.137, "c": 11.502}, "sites": [["Ca", "2a", 0, 0, 0], ["Au", "2a", 0, 0, 0.3827], ["Ga", "2a", 0, 0, 0.6063], ["Al", "4b", 0, 0.5, 0.2468]], "relaxed_in": "r²SCAN", "starting_structure": "a calculated one from the Open Quantum Materials Database"}, "values": {"sites": {"Ca": {"Vzz_1e21_V_per_m2": 1.63, "asymmetry": 0.0, "isotope": "43Ca", "quadrupole_coupling_size_MHz": 1.61, "highest_NQR_line_MHz": 0.345}, "Au": {"Vzz_1e21_V_per_m2": -16.2, "asymmetry": 0.0, "Vzz_axis": "along c (towards a neighbouring Ga)", "isotope": "197Au", "quadrupole_coupling_size_MHz": 214, "highest_NQR_line_MHz": 107}, "Ga": {"Vzz_1e21_V_per_m2": -1.9, "asymmetry": 0.0, "isotope": "69Ga", "quadrupole_coupling_size_MHz": 7.85, "highest_NQR_line_MHz": 3.93}, "Al": {"Vzz_1e21_V_per_m2": -0.96, "asymmetry": 0.04, "isotope": "27Al", "quadrupole_coupling_size_MHz": 3.4, "highest_NQR_line_MHz": 1.02}}}, "ground_state": {"method": "r²SCAN", "program": "dft", "energy_above_hull_meV_per_atom": 0, "magnetic_order": "none"}, "notes_on_the_results": {"notes": ["At Au, a coarser mesh of k-points changes the gradient by 9%.", "By Löwdin's projections in the DFT code, Au's d orbitals hold 9.56 electrons, and dxy + dx²−y² − (dxz + dyz)/2 − dz² is +0.02, with z along the axis of Vzz. These counts move charge from anions to cations, so they compare only between sites with like neighbours, and to about 0.03 electron. A positive imbalance makes Vzz more positive, but uneven p orbitals, which aren't counted, often outweigh it.", "The gradient at Au is less sure than the known error says. Those of linear gold(I) were 11 to 38% too small, and those of square-planar gold(III) up to 1.9 mm/s off, most of all where the measured one is near zero.", "At Ca, Ga and Al, a coarser mesh of k-points may change the gradient by up to a quarter, or by 0.04 × 10²¹ V/m² where it is small."]}, "run_times": {"this_property": ["r²SCAN single point with electric field gradients (5 atoms, 4,000 k-points): 82 s on 4 vCPUs (Intel Xeon).", "r²SCAN single point with electric field gradients on a coarser k-mesh as a check (5 atoms, 1,944 k-points): 20 s on 4 vCPUs (Intel Xeon).", "r²SCAN single point (5 atoms, 864 k-points): 14 s on 4 vCPUs (AMD EPYC).", "Together these used 7.7 vCPU-minutes."]}}